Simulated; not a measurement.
{"fragment": "CH3Br", "formula": "CH3Br", "face": "C54-TiSi₂(111)", "about": "Part of a network of reactions for the thermal atomic layer deposition of TiSi2 on itself. The slab was cut from the crystal at rev-vdW-DF2's lattice (a = 4.805, b = 8.267, c = 8.541 Å), and is 6.9 Å thick, with its lowest 42% of atoms held and Si outermost. In rev-vdW-DF2 it had the lowest surface energy of 26 endings of 9 low-index faces that aren't polar, each in its smallest cell, at chemical potentials midway between those of the film's equilibria with its two neighbouring solids. In rev-vdW-DF2's tests of this slab with Cl, CO and an adatom, a finer k-mesh than the energies' moved an energy of adsorption by up to 0.01 eV (1.1%), a wider cell (where the site was the same) by 0.006 eV (0.5%), and more held layers by 0.04 eV (3.5%), where the percentages are of those energies' mean size. The film is taken to be this form of the crystal, though it may grow in another, or be amorphous.", "method": "Plane-wave PAW DFT. rev-vdW-DF2 made the structures and vibrations, from starts that learned potentials proposed, and r²SCAN+rVV10, optB88-vdW and RPBE are single points on those structures. optB88-vdW is close kin to rev-vdW-DF2, so their agreement shows little, and RPBE has no dispersion, so it binds large fragments too weakly. A star marks what is adsorbed. Each fragment is alone in its cell on a clean face, where a film that grows is crowded and rough. Energies are electronic, with no zero-point energy unless they say so. The slab is Ti24Si48, with its lowest 30 atoms held, in a cell of 1.36 nm² by 25 Å, with a dipole correction. Its k-mesh is 2×2 shifted for structures and 3×3 for energies, which are extrapolated from a Gaussian smearing of 0.2 eV. Each energy had a search for lower electronic states. rev-vdW-DF2's also tested for a magnet, and the other methods have spin only where it found one. Free molecules and solids were relaxed in rev-vdW-DF2 too, in cells and meshes of their own, and each method has one cutoff for them and the slab. Atoms count as bonded within 1.22 times the sum of their covalent radii plus 0.1 Å, and hollows of different stacking aren't told apart. Wavenumbers are with the slab held still, so by the reduced mass the stretch of a bond to one of its atoms is too low, by up to about half where that atom is much the lighter.", "search": "The learned potential PET-MAD relaxed 40 starts, which were made by docking it at random sites. It then tried 16 changes to the lowest. Another learned potential relaxed 96 more starts. DFT relaxed 5 of the proposed structures.", "known_errors": ["Against 9 binding energies of H, O and small molecules on Ru, Rh and Ir, derived from measurements, the mean absolute error was 0.33 eV (29% of the mean size) in rev-vdW-DF2, 0.49 (43%) in r²SCAN+rVV10, 0.33 (29%) in optB88-vdW and 0.29 (25%) in RPBE. In rev-vdW-DF2, all of them were too strong. RPBE's error is mostly that of NH₃ and two alkanes, which it binds too weakly or not at all. In rev-vdW-DF2, 7 differences between them of over 0.2 eV (0.61 on average) were 25% off, and 100% had the right sign. So rev-vdW-DF2 missed our pass mark (0.2 eV and 25%, with differences under 50% off and 85% right in sign). Trends between faces are barely tested. No measured case had a halogen, a precursor or a large ligand, or was on Mo or a compound.", "A random 75 early fragments were searched again, about three times as hard and from another seed. In rev-vdW-DF2 that found a state over 0.1 eV lower (3% of a mean formation energy) in 6 of them, by at most 0.8 eV. The larger ones among them had had about 50 to 65 starts on PET-MAD, where later ones have 112."], "adsorption_energy_eV": {"reaction": "CH3Br(g) → CH3Br*", "rev-vdW-DF2": -0.4, "r²SCAN+rVV10": -0.43, "optB88-vdW": -0.43, "RPBE": 0.19, "range": "0.62 eV, 171% of their mean size (0.03 eV without RPBE)", "signs": "differ, but only by RPBE's"}, "formation_energy_eV": {"reaction": "CH4(g) + HBr(g) → CH3Br* + H2(g)", "rev-vdW-DF2": 0.36, "r²SCAN+rVV10": 0.42, "optB88-vdW": 0.3, "RPBE": 1.03, "range": "0.73 eV, 138% of their mean size (0.12 eV without RPBE)", "signs": "agree"}, "desorption": {"about": "Whole, by detailed balance with an ideal gas, assuming that every collision sticks with no barrier, on 15 sites a nm². It may react sooner. The adsorbate's atoms vibrate harmonically on a rigid slab, with imaginary modes and those under 50 cm⁻¹ raised to that, which understates the entropy of what is loosely bound.", "°C": [200, 300, 400], "rev-vdW-DF2_zero_point_change_on_adsorbing_eV": 0.01, "free_energy_of_adsorption_at_10_Pa_eV": {"rev-vdW-DF2": [0.7, 0.92, 1.13], "r²SCAN+rVV10": [0.68, 0.9, 1.11], "optB88-vdW": [0.68, 0.9, 1.11]}, "log10_rate_constant_per_s": {"rev-vdW-DF2": [11.4, 12.0, 12.3], "r²SCAN+rVV10": [11.2, 11.8, 12.2], "optB88-vdW": [11.2, 11.8, 12.2], "range": [0.2, 0.2, 0.1]}, "unbound_at_this_structure_or_too_weakly_bound_for_a_rate_in": ["RPBE"]}, "in_rev-vdW-DF2": {"bonded": "Br to 1 Ti", "bonds_to_the_slab_Å": {"Br5–Ti(s)": [2.92]}, "own_bonds_Å": {"C1–H2": 1.09, "C1–H3": 1.09, "C1–H4": 1.09, "C1–Br5": 1.99}, "bader_charge_e": -0.03, "bader_charges_e": {"C1": -0.04, "H2": 0.06, "H3": 0.06, "H4": 0.05, "Br5": -0.17}, "work_function_eV": {"clean": 4.68, "with_it": 4.24}, "d_band_centre_of_the_bonded_atoms_when_clean_eV": 1.13, "largest_move_of_a_slab_atom_Å": 0.13, "wavenumbers_cm-1": "39 56 69 83 98 134 508 898 905 1244 1403 1405 2975 3087 3106", "poses_and_their_eV_above_it_on_the_structures_mesh": [["Br to 1 Ti", 0.0], ["Br to 1 Ti", 0.02], ["no bond to the slab", 0.1]], "structure_Å": "C1 0.00 0.00 2.78; H2 0.79 -0.15 2.03; H3 0.18 -0.57 3.69; H4 -0.18 1.06 2.97; Br5 -1.67 -0.75 1.99; Ti(s) -1.95 -0.33 -0.88"}, "run_times": ["a search for a fragment's poses with the learned potential PET-MAD (77 atoms): 192 s on 16 vCPUs (AMD EPYC).", "relaxations with a learned potential, and not DFT (77 atoms): 13 s on one shared H100.", "rev-vdW-DF2 relaxation of a slab, 6 runs (72 to 77 atoms): 25 to 225 s each on 16 vCPUs (AMD EPYC).", "rev-vdW-DF2 single point on a slab, with a search for lower electronic states, 3 runs (72 to 77 atoms): 14 to 311 s each on 16 vCPUs (AMD EPYC).", "r²SCAN+rVV10 single point on a slab, with a search for lower electronic states, 2 runs (72 to 77 atoms): 85 to 163 s each on 16 vCPUs (AMD EPYC).", "optB88-vdW single point on a slab, with a search for lower electronic states, 2 runs (72 to 77 atoms): 27 to 51 s each on 16 vCPUs (AMD EPYC).", "RPBE single point on a slab, with a search for lower electronic states, 2 runs (72 to 77 atoms): 19 to 51 s each on 16 vCPUs (AMD EPYC).", "rev-vdW-DF2 force constants of an adsorbate by finite differences in the DFT code (77 atoms): 758 s on 16 vCPUs (AMD EPYC)."]}